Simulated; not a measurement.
{"formula": "K3FeO3", "space_group": "C2/m", "property": "lattice thermal conductivity", "of": {"temperature_K": 300}, "method": {"name": "the phonons' Boltzmann equation with three-phonon, four-phonon and isotope scattering but none by spins, and wave-like tunnelling between branches, on forces from r²SCAN+U", "program": "The DFT code, phono3py 4.13 and FourPhonon 1.3, with our own scripts for the force constants", "known_error": "In our test of r²SCAN near 300 K on 7 crystals with such strongly damped phonons, it was typically a factor of 1.4 from the measured value, and mostly too low. None of those was a metal or a magnet, or held hydrogen."}, "notes": ["The conductivity is a mean over directions, for the perfect lattice as it is at 0 K, whether or not that survives to this temperature.", "The force constants were fitted to the forces in 100 randomly displaced supercells, with Born charges found by perturbation theory with PBEsol+U, on the crystal as relaxed in that, with a U of 3.5 eV on Fe.", "The forces are those of the antiferromagnetic state that was calculated, at 0 K. Heat that the spins carry is left out, and so is their scattering of phonons. That scattering would lower the lattice's part, above all where the spins are disordered. In our test at 300 K, MnF₂, MnO and MnTe, and NiO and Fe₂O₃ with a U, came out at 0.7 to 1.4 times their measured conductivities, but Cr₂O₃ at 3.4 times.", "The strongest bonds set the cubic forces' share, which says little of a loosely held atom.", "The carriers' medians are weighted by the heat that each mode carries, and that of the free path needn't be the product of the other two. These medians follow whichever modes still carry the heat, so more scattering can raise them.", "Branches are counted from the lowest at each wavevector.", "The phonons' mesh has 630 wavevectors, and a listed mode's share of the heat is that of all its equivalent wavevectors together. The modes nearest Γ also stand for the longer waves that the mesh misses, so their shares, and those of the lowest frequencies, depend on the mesh. The four-phonon rates are sampled at random, so the lifetime and share of a mode that is scattered mostly that way can be far off.", "Tunnelling between branches is in the conductivity, and is left out of the shares of the heat and of the medians.", "An element's sites are numbered in the order in which the structure lists them.", "The heat capacity and the diffusivity too are the vibrations' alone.", "Wavevectors q are in the reciprocal axes of the conventional cell. After ≡ comes the shortest equivalent one.", "The remaining notes are on the crystal's structure and ground state.", "A real form can lie above another if it is made at high pressure or temperature. DFT can also misrank two forms, as r²SCAN puts rutile above anatase, and hcp Co above bcc.", "In our tests on oxides, the gap in r²SCAN with a U missed measured ones by 0.5 eV on average, and was about as often too wide as too narrow.", "r²SCAN+U can choose the wrong magnetic order, or give one to a crystal that really has none."], "caution": "Some of these results are doubtful; see the notes after them.", "values": {"conductivity_W_per_m_K": 1.3, "conductivity_by_axis_W_per_m_K": {"a": 1.6, "b": 1.1, "c": 1.2}, "principal_conductivities_W_per_m_K": [1.1, 1.2, 1.7], "isotopically_pure_conductivity_W_per_m_K": 1.3, "conductivity_in_100_nm_grains_W_per_m_K": 1.2, "conductivity_by_axis_within_one_100_nm_grain_W_per_m_K": {"a": 1.5, "b": 0.93, "c": 1.1}, "frequency_below_which_heat_is_carried_in_100_nm_grains_cm-1": {"50%": 54, "90%": 274}, "percent_of_heat_by_the_lowest_three_branches_in_100_nm_grains": 61, "lattice_thermal_diffusivity_mm2_per_s": 0.65, "isochoric_heat_capacity_MJ_per_m3_K": 2.02, "heat_carriers": {"median_free_path_nm": 7.2, "median_speed_km_per_s": 2.6, "median_lifetime_ps": 2.7, "percent_of_heat_capacity_that_carries_half_the_heat": 0.93}, "frequency_below_which_heat_is_carried_cm-1": {"50%": 48, "90%": 238}, "percent_of_heat_by_frequency_cm-1": {"0 to 50": 52, "50 to 100": 25, "100 to 150": 8, "150 to 200": 4, "200 to 250": 1, "250 to 300": 2, "300 to 350": 1, "350 to 400": 0, "400 to 450": 0, "450 to 500": 2, "over 500": 5}, "percent_of_heat_by_branch": {"1": 22, "2": 24, "3": 20, "4": 4, "5": 3, "6": 2, "7 to 42": 25}, "modes_that_carry_the_most_heat": [{"branch": 3, "at": "q = (0, 1/5, 0)", "equivalent_wavevectors": 2, "frequency_cm-1": 28, "speed_km_per_s": 4.5, "lifetime_ps": 15, "percent_of_heat": 3.0}, {"branch": 3, "at": "q = (0, 0, 1/9)", "equivalent_wavevectors": 2, "frequency_cm-1": 27, "speed_km_per_s": 4.6, "lifetime_ps": 14, "percent_of_heat": 2.8}, {"branch": 1, "at": "q = (0, 1/5, 1/9)", "equivalent_wavevectors": 4, "frequency_cm-1": 21, "speed_km_per_s": 2.8, "lifetime_ps": 20, "percent_of_heat": 2.7}, {"branch": 3, "at": "q = (1/7, 0, 0)", "equivalent_wavevectors": 2, "frequency_cm-1": 37, "speed_km_per_s": 5.2, "lifetime_ps": 7.9, "percent_of_heat": 2.5}, {"branch": 2, "at": "q = (0, 0, 1/9)", "equivalent_wavevectors": 2, "frequency_cm-1": 18, "speed_km_per_s": 3.3, "lifetime_ps": 21, "percent_of_heat": 2.2}, {"branch": 3, "at": "q = (1/7, 1/5, 0)", "equivalent_wavevectors": 4, "frequency_cm-1": 43, "speed_km_per_s": 4.6, "lifetime_ps": 4.6, "percent_of_heat": 1.8}, {"branch": 3, "at": "q = (0, 1/5, 1/9)", "equivalent_wavevectors": 4, "frequency_cm-1": 38, "speed_km_per_s": 4.5, "lifetime_ps": 4.7, "percent_of_heat": 1.6}, {"branch": 2, "at": "q = (1/7, 0, 0)", "equivalent_wavevectors": 2, "frequency_cm-1": 21, "speed_km_per_s": 3.1, "lifetime_ps": 14, "percent_of_heat": 1.6}], "heat_capacity_weighted_anharmonic_linewidth_percent_of_frequency": 6.8, "cubic_forces_at_classical_thermal_displacements_percent_of_harmonic": 22, "four_phonon_percent_of_heat_carrying_phonons_scattering": 17, "tunnelling_percent_of_conductivity": 30}, "structure": {"cell": {"a": 7.137, "b": 11.074, "c": 6.473, "beta": 102.05}, "sites": [["K", "4g", 0, 0.1885, 0], ["K", "4h", 0, 0.2606, 0.5], ["K", "4i", 0.3736, 0, 0.1457], ["Fe", "4i", 0.1702, 0, 0.6436], ["O", "4i", 0.0978, 0, 0.3353], ["O", "8j", 0.2057, 0.3624, 0.2344]], "relaxed_in": "r²SCAN+U (U = 2.5 eV on Fe)", "starting_structure": "a measured one from the Crystallography Open Database"}, "ground_state": {"method": "r²SCAN+U", "program": "dft", "energy_above_hull_meV_per_atom": 10, "magnetic_order": "antiferromagnetic"}, "notes_on_the_results": {"notes": ["The direction of the lowest principal value lies along b.", "The conductivity would be 16% higher without four-phonon scattering, and unchanged in the relaxation-time approximation.", "Our own correction for the longest sound waves, which phono3py's mesh samples poorly, gives 9% of the conductivity.", "The grains' walls are taken to scatter every phonon. The conductivity in grains includes 0.39 W/(m K) of tunnelling, which was calculated again with the walls' scattering added to the modes' widths. The values by axis within one grain include tunnelling.", "Tunnelling isn't calculated again for the mean values without four-phonon scattering and with one isotope of each element, but is held at 0.39 W/(m K).", "By the fitted force constants, the lowest optical mode at Γ is 61 cm⁻¹, with 96% of its kinetic energy on K (74% on K3 and 15% on K1); and the lowest mode of the waves that double the cell, at the zone-boundary point q = (1, 0, 0) ≡ (0, 1, 0), is 11 cm⁻¹, with 65% of its kinetic energy on K (34% on K2 and 25% on K3) and 31% on O (21% on O2 and 10% on O1). Under 40 cm⁻¹ the fit can be off by tens of cm⁻¹, and can hide a weak instability. A mode can be low because its atoms are heavy, so these shares needn't show which atom is held most loosely. But a separate calculation by frozen waves gave 2i cm⁻¹ for the lowest mode of the waves that double the cell. So at least one of the two calculations is off there, and the conductivity may be too.", "At 300 K its phonons are strongly damped. Heat then also shifts their frequencies, which is left out, and can change the value by a third or more.", "The fitted force constants give no imaginary phonon.", "Its harmonic spectrum, by frozen waves, leaves it unsettled whether any mode is imaginary. The lowest came out at 2i cm⁻¹ at the zone-boundary point q = (1, 0, 0) ≡ (0, 1, 0).", "The remaining notes are on the crystal's structure and ground state.", "The crystal lies 10 meV per atom above another structure of this formula, one built by analogy in space group Cmc2_1."]}, "run_times": {"this_property": ["Drawing of randomly displaced supercells: 2 s on 4 vCPUs (AMD EPYC).", "r²SCAN+U single point, 98 runs (spin-polarised): from 12 s (70 atoms, 2 k-points) to 35 s (70 atoms, 2×2×2 k-mesh) on 16 vCPUs, summing to 29 min.", "r²SCAN+U single point, 6 runs (42 atoms, 4 k-points, spin-polarised): 31 to 33 s each on 4 vCPUs (AMD EPYC), summing to 3.2 min.", "PBEsol+U single point (14 atoms, 36 k-points, spin-polarised): 16 s on 4 vCPUs (AMD EPYC).", "PBEsol+U single point (14 atoms, 180 k-points, spin-polarised): 18 s on 16 vCPUs (AMD EPYC).", "PBEsol+U relaxation (14 atoms, 36 k-points, spin-polarised, 5 steps): 11 s on 16 vCPUs (AMD EPYC).", "PBEsol+U single point with band energies, 2 runs (14 atoms, 180 k-points, spin-polarised): 19 s (bands at 5 k-points) and 32 s (bands at 75 k-points) on 16 vCPUs (AMD EPYC).", "PBEsol+U DFPT permittivity and Born charges with their ground state (14 atoms, 64 k-points, further k-points of its own for the field's response, spin-polarised): 43 s on 16 vCPUs (AMD EPYC).", "phono3py and FourPhonon, phonon Boltzmann transport with three-phonon scattering and randomly sampled four-phonon processes, after a fit of force constants to given forces (14 atoms, 630 three-phonon q-points): 7.5 min on 16 vCPUs (Intel Xeon).", "Together these used 11 vCPU-hours."]}}